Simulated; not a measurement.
{"formula": "La5Co2Ni", "space_group": "I4/mcm", "property": "magnetic ordering temperature, exchange couplings and magnons", "method": {"name": "r²SCAN linear response, with a classical Monte Carlo", "program": "The DFT code and UppASD 6.0.2"}, "notes": ["These values belong to the calculated collinear order, which may well not be the real one, and another order would have others.", "The spins are turned slightly, with all the electrons free to relax, and the energy is mapped on E = −Σ J e·e over pairs of unit vectors, so a positive J favours parallel spins.", "The Curie–Weiss temperature is much rougher than an ordering temperature, and can have the wrong sign where couplings compete.", "A coupling's neighbours are the number of such pairs that an atom of its first site has, on average.", "The remaining notes are on the crystal's structure and ground state.", "r²SCAN puts the magnetic metals Cr, Fe and Co too low in energy beside many of their compounds, so one that has been made can seem unstable, most of all where that element is among its competing phases.", "r²SCAN can give a metal moments that are too large, or that the real one lacks, and can choose the wrong order."], "caution": "Some of these results are doubtful; see the notes after them.", "structure": {"cell": {"a": 7.32, "c": 15.4}, "sites": [["La", "4c", 0, 0, 0], ["La", "16l", 0.1797, 0.6797, 0.1454], ["Co", "8h", 0.3932, 0.8932, 0], ["Ni", "4a", 0, 0, 0.25]], "relaxed_in": "r²SCAN", "starting_structure": "a guess, made by putting other elements into a known structure and scaling its cell"}, "values": {"neel_temperature_K": 455, "mean_field_temperature_K": 908, "curie_weiss_temperature_K": 583, "model_keeps_the_order": true, "magnon_bandwidth_meV": 754, "fastest_magnon_speed_km_per_s": 79, "mean_spins_with_what_they_induce_μB": {"Co": 1.06}, "chief_couplings": [{"pair": "Co–Co", "distance_Å": 2.21, "neighbours": 1, "spins": "parallel", "J_meV": 152.3}, {"pair": "Co–Co", "distance_Å": 4.22, "neighbours": 4, "spins": "opposed", "J_meV": -10.0}, {"pair": "Co–Co", "distance_Å": 5.97, "neighbours": 2, "spins": "parallel", "J_meV": 3.0}, {"pair": "Co–Co", "distance_Å": 6.38, "neighbours": 4, "spins": "opposed", "J_meV": 1.4}, {"pair": "Co–Co", "distance_Å": 7.32, "neighbours": 4, "spins": "parallel", "J_meV": 4.2}, {"pair": "Co–Co", "distance_Å": 10.74, "neighbours": 8, "spins": "opposed", "J_meV": -0.7}]}, "ground_state": {"method": "r²SCAN", "program": "dft", "energy_above_hull_meV_per_atom": 117, "magnetic_order": "antiferromagnetic"}, "notes_on_the_results": {"notes": ["In this calculation it is a metal.", "All of one atom's couplings add up to: Co +235 meV. In such a sum each counts as positive where it favours this order. The model fades them out between 12 and 24 Å, and each sum is of the faded ones, though the chief couplings are given whole. In the model, parallel spins lie 42 meV per spin above this order, with the structure held.", "In the model this order is stable against every small turn, so no spiral, canting or other order lies lower.", "Moments this small change their size as they turn, which the model leaves out, so the temperatures may be wrong by a factor of two or more.", "The magnons are from linear spin-wave theory without anisotropy. The higher magnons would be broadened by the electrons' spin flips. The model holds these small moments at a fixed size, so its magnons may be far off.", "The response is on a k-mesh of 245 points, with a smearing of 0.1 eV.", "A metal's distant couplings converge slowly. In our test on 142 metals of up to 16 atoms, by the force theorem, a k-mesh 1.5 times as fine, with the couplings faded out by 36 Å, changed the mean-field temperature by a median 1%. It changed those stiffnesses and magnon speeds that we would give as values by a median 3%, and one in ten by over 14%, and it reversed the order's stability against small turns in 9 of the metals."]}, "run_times": {"this_property": ["r²SCAN single point (16 atoms, 36 k-points, spin-polarised, light settings): 37 s on 4 vCPUs (Intel Xeon).", "r²SCAN single point with exchange couplings (16 atoms, 245 k-points, spin-polarised): 22 min on 16 vCPUs (Intel Xeon).", "UppASD, classical Heisenberg Monte Carlo temperature scan with the model's ground state and spin waves (4 spins and 1,118 couplings per cell, supercells of some thousands of spins): 3.9 min on 2 vCPUs (AMD EPYC).", "Together these used 6.0 vCPU-hours."]}}